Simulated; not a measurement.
{"formula": "Ca3Cr2Ti3O12", "space_group": "Ia-3d", "property": "phonon spectrum", "method": {"name": "harmonic phonons by finite displacements in r²SCAN+U", "program": "The DFT code for the forces and phonopy 4.13 for the interpolation, with our own scripts for the force constants and sums", "known_error": "In our tests of r²SCAN on magnetic insulators, mostly with a U, the highest optical frequency at Γ, without any longitudinal shift, was typically 1% from the measured one and at worst 35% (17 crystals), and the entropy, which lacks the spins' part, up to 22% too low (4)."}, "notes": ["The force constants are from frozen waves at 2 distinct wavevectors, on a superlattice that is at least 12 Å across.", "Its magnetic state has less symmetry than its space group, as has any distortion that comes with it, which can split modes, and where it makes two kinds of one named point, the softer is listed.", "The LO–TO splitting is from Born charges and ε∞ found by perturbation theory with PBEsol+U, on the crystal as relaxed in PBEsol+U, with a U of 2.8 eV on Cr, so the longitudinal modes and the highest frequency are less sure than the rest.", "The sums over the modes are given whether or not the crystal survives to each temperature, and leave out anharmonicity, thermal expansion and the spins' part.", "The forces are those of its calculated ferrimagnetic order at 0 K.", "An instability between the calculated wavevectors could be missed, as could a weak one to a uniform strain.", "The Debye temperature is that of a Debye spectrum with the same mean frequency, and can lie far from the usual one, which rests on the sound waves.", "The dispersion's lines are in the reciprocal axes of the conventional cell, and run from Γ up to the wave that doubles the primitive cell. A point with * is interpolated, which is least sure for the lowest branches, and can make a real mode imaginary. At ζ = 0 the longitudinal modes have their shift for that direction. The moments make some equivalent directions unlike. Each line is only one of those, and its indices don't say which. Only the lowest and the highest modes are listed, and … stands for the rest.", "The remaining notes are on the crystal's structure and ground state.", "In our tests on oxides, the gap in r²SCAN with a U missed measured ones by 0.5 eV on average, and was about as often too wide as too narrow.", "r²SCAN+U can choose the wrong magnetic order, or give one to a crystal that really has none."], "caution": "The crystal's structure or ground state is in some doubt; see the notes after the results.", "structure": {"cell": {"a": 12.458}, "sites": [["Ca", "24c", 0.125, 0, 0.25], ["Cr", "16a", 0, 0, 0], ["Ti", "24d", 0.375, 0, 0.25], ["O", "96h", 0.0319, 0.0501, 0.649]], "relaxed_in": "r²SCAN+U (U = 1 eV on Cr and 1.4 eV on Ti)", "starting_structure": "a calculated one from the Materials Project"}, "values": {"has_imaginary_modes": false, "highest_frequency_cm-1": 858, "optical_frequencies_at_gamma_cm-1": [114, 114, 114, 126, 126, 126, 129, 129, 129, 129, 142, 142, 146, 146, 146, 152, 152, 152, 153, 153, 153, 155, 155, 155, 162, 163, 163, 163, 163, 163, 163, 171, 171, 171, 173, 173, 173, 173, 173, 174, 174, 174, 180, 180, 180, 195, 195, 195, 203, 203, 203, 206, 206, 206, 210, 210, 210, 221, 226, 226, 226, 237, 237, 237, 243, 243, 249, 249, 249, 261, 261, 261, 264, 264, 264, 265, 268, 268, 270, 270, 270, 270, 270, 270, 280, 281, 281, 281, 286, 286, 286, 286, 291, 291, 291, 296, 296, 296, 300, 300, 302, 302, 303, 304, 304, 304, 306, 306, 314, 314, 314, 325, 325, 326, 326, 331, 331, 331, 335, 335, 340, 346, 346, 346, 347, 347, 359, 359, 359, 367, 367, 367, 374, 374, 374, 376, 376, 376, 376, 385, 385, 386, 390, 390, 392, 392, 392, 395, 395, 396, 400, 400, 400, 403, 403, 404, 415, 416, 416, 417, 418, 418, 418, 428, 428, 430, 430, 433, 434, 434, 444, 444, 445, 447, 465, 465, 466, 473, 473, 473, 483, 483, 483, 488, 488, 503, 503, 503, 506, 658, 658, 658, 664, 664, 666, 666, 666, 675, 675, 675, 681, 682, 682, 688, 688, 688, 693, 693, 693, 704, 704, 704, 705, 705, 711, 711, 711, 768, 774, 774, 778, 778, 778, 781, 790, 790, 790, 791, 791, 808, 808, 808, 813, 824, 857, 858, 858], "frequencies_at_zone_boundary_cm-1": {"H": [97, 97, 97, 97, 97, 97, 105, 105, 105, 105, 109, 109, 145, 145, 145, 145, 147, 147, 147, 147, 147, 147, 154, 154, 154, 154, 157, 157, 169, 169, 169, 169, 169, 169, 178, 178, 178, 178, 178, 178, 183, 183, 183, 183, 183, 183, 191, 191, 191, 191, 205, 205, 205, 205, 205, 205, 210, 210, 212, 212, 212, 212, 212, 212, 218, 218, 232, 232, 251, 251, 251, 251, 251, 251, 264, 264, 264, 264, 270, 270, 270, 270, 270, 270, 270, 270, 271, 271, 271, 271, 271, 271, 293, 293, 293, 293, 293, 293, 298, 298, 298, 298, 298, 298, 305, 305, 305, 305, 312, 312, 312, 312, 313, 313, 333, 333, 334, 334, 335, 335, 335, 335, 335, 335, 346, 346, 360, 360, 360, 360, 360, 360, 370, 370, 371, 371, 371, 371, 382, 382, 382, 382, 382, 382, 387, 387, 387, 388, 391, 391, 391, 391, 391, 391, 399, 399, 399, 399, 399, 399, 412, 412, 420, 420, 420, 420, 420, 420, 436, 436, 436, 436, 447, 447, 455, 455, 455, 455, 455, 455, 474, 474, 474, 474, 474, 474, 503, 503, 503, 503, 503, 503, 661, 661, 661, 661, 672, 672, 672, 672, 672, 672, 684, 684, 684, 684, 684, 684, 690, 690, 690, 690, 711, 711, 717, 717, 717, 717, 717, 717, 779, 779, 779, 779, 779, 779, 794, 794, 794, 794, 794, 794, 830, 830, 836, 836, 836, 836, 836, 836]}, "dispersion_cm-1": {"(ζ, 0, 0)": {"ζ = 0": [0, 0, 0, 114, 114, 114, 126, 126, 128, 129, 129, 129, 129, 142, 142, 146, 146, 146, 152, 152, 152, 153, 153, 153, 155, 155, 155, 162, "…", 817, 824, 857, 858, 858], "ζ = 1/2*": [52, 52, 98, 110, 113, 113, 113, 114, 116, 116, 121, 130, 134, 134, 140, 140, 147, 147, 148, 148, 151, 151, "…", 829, 831, 852, 852, 853], "ζ = 1": [97, 97, 97, 97, 97, 97, 105, 105, 105, 105, 109, 109, 145, 145, 145, 145, 147, 147, 147, 147, 147, 147, 154, 154, 154, 154, 157, 157, 169, 169, 169, 169, 169, 169, 178, 178, 178, 178, 178, 178, 183, 183, 183, 183, 183, 183, 191, 191, 191, 191, 205, 205, 205, 205, 205, 205, 210, 210, 212, 212, 212, 212, 212, 212, 218, 218, "…", 830, 836, 836, 836, 836, 836, 836]}, "(ζ, ζ, 0)": {"ζ = 0": [0, 0, 0, 114, 114, 114, 126, 126, 128, 129, 129, 129, 129, 142, 142, 146, 146, 146, 152, 152, 152, 153, 153, 153, 155, 155, 155, 162, "…", 817, 824, 857, 858, 858], "ζ = 1/4*": [37, 44, 71, 108, 111, 116, 116, 123, 125, 125, 128, 129, 132, 132, 144, "…", 823, 829, 853, 857, 857], "ζ = 1/2*": [73, 73, 86, 86, 116, 116, 120, 120, 126, 126, 132, 132, 135, 135, 138, 138, 140, 140, 148, 148, 149, 149, 154, 154, 154, 154, 155, 155, "…", 816, 824, 824, 841, 841, 857, 857]}, "(ζ, ζ, ζ)": {"ζ = 0": [0, 0, 0, 114, 114, 114, 126, 126, 128, 129, 129, 129, 129, 142, 142, 146, 146, 146, 152, 152, 152, 153, 153, 153, 155, 155, 155, 162, "…", 817, 824, 857, 858, 858], "ζ = 1/2*": [95, 95, 95, 95, 101, 101, 101, 101, 131, 131, 131, 131, 139, 139, 139, 139, 149, 149, 149, 149, 151, 151, 151, 151, 155, 155, 155, 155, 162, 162, 162, 162, 170, 170, 170, 170, 174, 174, 174, 174, 186, 186, 186, 186, 186, 186, 186, 186, 190, 190, 190, 190, 204, 204, 204, 204, 212, 212, 212, 212, "…", 820, 820, 820, 850, 850, 850, 851], "ζ = 1": [97, 97, 97, 97, 97, 97, 105, 105, 105, 105, 109, 109, 145, 145, 145, 145, 147, 147, 147, 147, 147, 147, 154, 154, 154, 154, 157, 157, 169, 169, 169, 169, 169, 169, 178, 178, 178, 178, 178, 178, 183, 183, 183, 183, 183, 183, 191, 191, 191, 191, 205, 205, 205, 205, 205, 205, 210, 210, 212, 212, 212, 212, 212, 212, 218, 218, "…", 830, 836, 836, 836, 836, 836, 836]}}, "density_of_states": {"bin_width_cm-1": 50, "percent_of_modes": [0, 1, 7, 13, 8, 12, 12, 11, 9, 5, 1, 0, 0, 9, 3, 5, 3, 1]}, "mean_frequency_cm-1": 380, "mean_frequency_by_element_cm-1": {"Ca": 212, "Cr": 306, "Ti": 380, "O": 435}, "debye_temperature_of_the_mean_frequency_K": 730, "widest_gap_cm-1": 150, "branch_groups": [{"branches": 192, "range_cm-1": [0, 508], "kinetic_energy_percent": {"O": 56, "Ca": 19, "Ti": 13, "Cr": 12}}, {"branches": 48, "range_cm-1": [658, 858], "kinetic_energy_percent": {"O": 77, "Ti": 22}}], "zero_point_energy_meV_per_atom": 70.8, "vibrational_free_energy_meV_per_atom": {"50 K": 71, "100 K": 70, "200 K": 63, "298 K": 48, "600 K": -31, "1000 K": -191}, "vibrational_entropy_J_per_K_mol_atoms": {"50 K": 0.6, "100 K": 3.3, "200 K": 10.6, "298 K": 17.3, "600 K": 32.1, "1000 K": 44.1}, "isochoric_heat_capacity_J_per_K_mol_atoms": {"50 K": 1.7, "100 K": 6.8, "200 K": 14.6, "298 K": 18.7, "600 K": 22.9, "1000 K": 24.2}, "isochoric_specific_heat_at_298_K_J_per_g_K": 0.666, "mean_on_site_force_constant_N_per_m": {"Ca": 124, "Cr": 335, "Ti": 562, "O": 218}, "rms_displacement_along_one_axis_at_298_K_Å": {"Ca": 0.081, "Cr": 0.06, "Ti": 0.062, "O": 0.08}, "rms_displacement_along_one_axis_at_0_K_Å": {"Ca": 0.048, "Cr": 0.037, "Ti": 0.038, "O": 0.056}}, "ground_state": {"method": "r²SCAN+U", "program": "dft", "energy_above_hull_meV_per_atom": 21, "magnetic_order": "ferrimagnetic", "kind_of_order_is_decided_in_this_method": false}, "notes_on_the_results": {"notes": ["The optical frequencies at Γ are without the shift of the longitudinal modes, which takes none above the highest.", "The zone's boundary is listed only where a wave doubles the cell. The softest mode there has 32% of its kinetic energy on O, 26% on Ca, 24% on Ti and 17% on Cr.", "The remaining notes are on the crystal's structure and ground state.", "The magnetic order is undecided, since the lowest states are too close to rank with confidence.", "The gap depends on the order: in r²SCAN+U and on the same k-points, another state, with opposed spins and no net moment, has a gap that is 0.22 eV wider."]}, "run_times": {"this_property": ["r²SCAN+U single point, 385 runs (spin-polarised): from 70 s (80 atoms, 24 k-points) to 7.7 min (160 atoms, 12 k-points) on 16 vCPUs, summing to 22 h.", "PBEsol+U single point, 2 runs (80 atoms, spin-polarised): 68 s (3×3×3 k-mesh) and 1.8 min (48 k-points) on 16 vCPUs (AMD EPYC).", "PBEsol+U relaxation (80 atoms, 3×3×3 k-mesh, spin-polarised, 8 steps): 2.0 min on 16 vCPUs (AMD EPYC).", "PBEsol+U single point with band energies, 2 runs (80 atoms, 48 k-points, spin-polarised): 1.8 min (bands at 18 k-points) and 2.6 min (bands at 37 k-points) on 16 vCPUs (AMD EPYC).", "PBEsol+U DFPT permittivity and Born charges with their ground state (80 atoms, 3×3×3 k-mesh, further k-points of its own for the field's response, spin-polarised): 11 min on 16 vCPUs (AMD EPYC).", "phonopy, phonon spectrum and thermal properties from given force constants (80 atoms): 37 s on 4 vCPUs (AMD EPYC).", "phonopy, phonon density of states from given force constants (80 atoms): 7 s on 4 vCPUs (AMD EPYC).", "phonopy, phonon dispersion from given force constants (80 atoms): 3 s on 4 vCPUs (AMD EPYC).", "Together these used 351 vCPU-hours."]}}